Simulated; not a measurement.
{"formula": "Ti6NbIn", "space_group": "Pm-3", "property": "a calculation that gave no result", "of": {"calculation": "magnetocrystalline anisotropy", "settings": {"functional": "r2SCAN", "self-consistent": false}}, "method": {"name": "magnetocrystalline anisotropy, for the crystal as relaxed in r²SCAN", "program": "dft"}, "notes": ["The remaining notes are on the crystal's structure and ground state.", "r²SCAN can give a metal moments that are too large, or that the real one lacks, and can choose the wrong order."], "caution": "The crystal's structure or ground state is in some doubt; see the notes after the results.", "structure": {"cell": {"a": 5.233}, "sites": [["Ti", "6f", 0.2486, 0, 0.5], ["Nb", "1a", 0, 0, 0], ["In", "1b", 0.5, 0.5, 0.5]], "relaxed_in": "r²SCAN", "starting_structure": "a calculated one from the Alexandria database"}, "ground_state": {"method": "r²SCAN", "program": "dft", "energy_above_hull_meV_per_atom": 62, "magnetic_order": "antiferromagnetic"}, "notes_on_the_results": {"notes": ["The anisotropy is not settled, since the spins' response to spin–orbit coupling could not be solved.", "The remaining notes are on the crystal's structure and ground state.", "In its magnetic order, a distortion strains the crystal by up to 0.4% and shifts atoms by up to 0.02 Å, which is averaged out in the structure that is given."]}, "run_times": {"this_calculation": ["r²SCAN single point with force-theorem magnetic anisotropy, stopped by an error (16 atoms, 5×5×5 k-mesh, spin-polarised): 23 s on 16 vCPUs (AMD EPYC)."]}}